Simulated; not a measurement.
{"formula": "Bi2O3", "space_group": "P-42_1c", "property": "refractive index and optical absorption", "method": {"name": "r²SCAN by independent particles, moved to HSE06's gap, without excitons, local fields, phonons or spin–orbit coupling", "program": "dft", "known_error": "In our tests on 54 crystals with direct gaps over 1.2 eV, it missed the refractive index measured below the gap by 3% on average, while Abbe numbers were about a quarter too high, and absorption near the edge was often only half the measured."}, "notes": ["If p, d or f levels of Bi form a band edge, spin–orbit coupling mixes them, which can brighten a weak or forbidden transition, though not one that parity forbids.", "The onsets share the error of HSE06's gap. In our tests on 56 compounds of Tl, Pb or Bi, HSE06 without spin–orbit coupling missed the measured gap by 0.5 eV on average, and was usually too wide.", "The remaining notes are on the crystal's structure and ground state.", "A real form can lie above another if it is made at high pressure or temperature. DFT can also misrank two forms, as r²SCAN puts rutile above anatase, and hcp Co above bcc.", "With spin–orbit coupling a gap in r²SCAN is usually too narrow, so it needn't be nearer the real one than the gap without."], "caution": "Some of these results are doubtful; see the notes after them.", "structure": {"cell": {"a": 7.853, "c": 5.633}, "sites": [["Bi", "8e", 0.0272, 0.2586, 0.2427], ["O", "4d", 0, 0.5, 0.4013], ["O", "8e", 0.1789, 0.2114, 0.5474]], "relaxed_in": "r²SCAN", "starting_structure": "a measured one from the Crystallography Open Database"}, "values": {"refractive_index_at_long_wavelengths": 2.35, "electronic_permittivity": 5.5, "refractive_index_at_589_nm": 2.47, "refractive_index_at_589_nm_by_polarisation": {"across c": 2.46, "along c": 2.49}, "birefringence_at_long_wavelengths": 0.032, "birefringence_at_589_nm": 0.038, "abbe_number": null, "onset_of_direct_absorption_at_1_per_μm_eV": 2.87, "onset_above_band_gap_eV": 0.19, "onset_of_direct_absorption_at_10_per_μm_eV": 3.76, "direct_absorption_at_589_nm_per_μm": 0, "efficiency_of_an_ideal_solar_cell_0.5_μm_thick_by_direct_absorption_percent": 6.6}, "measured": ["The measured optical gap is 2.27 eV, from a Tauc plot for an indirect gap, at an unstated temperature, by diffuse reflectance, on a powder, taken here to be of the form with space group P-42_1c (Cadenbach et al., Molecules, 2025).", "A measured optical gap includes the effect of vibrations, which usually narrow it, by as much as 1 eV in the widest gaps. The exciton's binding lowers it too, and only some calculations include that. It can lie above a calculated one where the gap is indirect or forbidden, or where it is read from a Tauc plot, which depends on the kind of transition that is assumed.", "Measured on Bi2O3 (α (bismite), P21/c): refractive index 2.42 (at 589 nm).", "Measured on Bi2O3 (cubic): refractive index 2.42 (at 589 nm).", "Measured on Bi2O3 (monoclinic, P21/c): refractive index 2.45 (at 589 nm, only one index listed).", "Measured on Bi2O3 (P21/c): refractive index 2.45 (at 589 nm)."], "ground_state": {"method": "r²SCAN", "program": "dft", "energy_above_hull_meV_per_atom": 8, "magnetic_order": "none"}, "notes_on_the_results": {"notes": ["Every transition is moved up by 0.58 eV, which makes the least direct gap 2.68 eV, as in HSE06. That is also its band gap.", "The transition across r²SCAN's least direct gap, at Γ, is weak: its Kane energy 2|p|²/m is 0.59 eV, as a mean over polarisations (0.89 across c and 0.00 along c). That is summed over the 2 transitions within about 0.03 eV of the lowest. The first transition at that point whose mean Kane energy is 1 eV or more lies 0.19 eV higher.", "The polarisations' onsets lie close together: their spread, from where one reaches 1 per μm to where all do, is 0.05 eV.", "Up to 10 eV, the mean ε₂, smoothed, has a peak of 8.2 at 5.6 eV.", "The mean index rises by 0.1135 from 656 to 486 nm, for an Abbe number of 13.0, which doesn't count, since the crystal absorbs at or near those wavelengths.", "Sunlight (AM1.5G) offers 4.2 mA/cm² above the band gap of 2.68 eV, of which a film 500 nm thick on a mirror, with no reflection at its front, absorbs 3.0. With only the radiative loss of a perfect absorber with that gap, a film's efficiency would be 6.6%.", "Spin–orbit coupling, which is left out, narrows the least direct gap by 0.19 eV, and may move the onsets by as much.", "The remaining notes are on the crystal's structure and ground state.", "The crystal lies 8 meV per atom above another structure of this formula, a measured one (COD 1526458) in space group P2_1/c.", "Without spin–orbit coupling, a wide gap in r²SCAN of an oxide of Bi is typically within about 10% of the measured edge of absorption."]}, "run_times": {"this_property": ["HSE06 single point (20 atoms, 36 k-points): 68 s on 16 vCPUs (Intel Xeon).", "r²SCAN single point with independent-particle optics, 2 runs (20 atoms, 48 k-points): 26 s (1 k-point for the optics, 31 empty bands) and 8.2 min (70 empty bands) on 4 vCPUs (AMD EPYC).", "Together these used 53 vCPU-minutes."]}}